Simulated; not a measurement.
{"formula": "GeO2", "space_group": "P4_2/mnm", "property": "a dopant's or impurity's charge states, levels and formation energy", "of": {"defect": "Zn on Ge's site"}, "series": ["Guests on Ge's site in GeO2 (P4_2/mnm)", "Zn on Ge's site in different crystals"], "results": {"r²SCAN": {"method": {"name": "r²SCAN supercell at one k-point, searched from several starting structures in PBEsol, with more supplied afterwards, corrected for its size, and set against HSE06's band edges, with the energies of the states that are stable or nearly so from a larger supercell of 234 atoms", "program": "VASP 6.6.1 for the supercells and the alignment of the band edges, and our DFT code for the host's permittivities, gap in HSE06 and competing phases, with our own scripts for the search, the relaxations and the size correction", "known_error": "As it's run here, against 16 measured levels of s and p elements on a site (12 in Si or Ge), this method was 0.09 eV off on average, or 7% of the gap (34% at worst), where guessing mid-gap is 31% off. That passed our mark. It gave no value for 2 more. The tests of the method as it's run here weren't blind: the calculation, and our rules for which values count, were refined after results on those cases had been seen, though nothing was fitted to them. Localised holes have come out as much as 0.8 eV too deep, which for Zn in Ga₂O₃ was 108% of the measured depth. Formation energies were checked only for 8 interstitial 3d metals in Si, and were 0.43 eV (16%) from measured ones on average, and mostly too low.", "formation_energies": "They are VASP's, all lowered by 0.23 eV, which is our DFT code's difference from it on single points at a charge of −2, each with its own elements. That is because VASP's PAW files here are lighter. At a charge of −1 the shifted energy still lies about 0.15 eV below our DFT code's."}, "values": {"host_band_gap_in_HSE06_eV": 3.76, "stable_charges": [0, -1, -2], "further_charges_may_be_stable": true, "transition_levels": [{"charges": "0/-1", "above_valence_band_eV": null, "below_conduction_band_eV": null}, {"charges": "-1/-2", "rests_on": "the carrier's orbital in the distorted cell without it, which avoids self-interaction", "above_valence_band_eV": 1.86, "below_conduction_band_eV": 1.89, "kind": "hole localised at the defect"}], "formation_energy_with_fermi_level_at_valence_band_top_eV": {"0": null, "-1": 4.47, "-2": 6.34}, "formation_energy_with_fermi_level_in_mid_gap_eV": 2.58, "growth_for_these_energies": {"favours_the_defect": "most", "chemical_potentials_from_elements_at_0_K_eV": {"Zn": -2.32, "Ge": -3.25}, "in_equilibrium_with": ["O₂ gas at 1000 K and 1 bar", "solid Zn₂GeO₄ from Alexandria"]}, "unpaired_electrons": {"-1": 1, "-2": 0}}, "bader_charges": {"method": "Bader's partition of r²SCAN's density in our DFT code, on VASP's structures and spins, in units of e. They are usually much smaller than formal charges.", "by_the_cell's_charge": {"−2": {"guest": 1.43, "atom_that_it_replaces": 2.61, "nearest_neighbours": [{"element": "O", "count": 6, "mean_charge": -1.31, "in_the_perfect_crystal": -1.3}]}}}, "second_code": {"method": "Our DFT code repeated the stable states in r²SCAN as single points on VASP's structures and spins, with its own PAW files and its own energies of the elements. It then searched each for a lower electronic state, with the spin free and the atoms held. The structures, the band edges, any change in a larger supercell and any hydrogen-like estimate are taken from the first calculation, so those aren't checked. For a localised carrier only the closed shell at its structure was repeated, since its energy is taken from that.", "levels_above_valence_band": {"(−1/−2)": {"VASP_eV": 1.86, "dft_eV": 1.72, "difference_as_percent_of_the_gap": -3.9}}, "formation_energy_from_the_elements_in_mid_gap": {"VASP_eV": 3.74, "dft_eV": 3.51, "difference_as_percent": -6.2}, "search_by_charge": {"−2": "It found no state more than 0.05 eV lower."}}}, "HSE06": {"method": {"name": "HSE06 supercell at one k-point, with the atoms relaxed from where r²SCAN left them after a search in PBEsol, and from the structures that were supplied afterwards, and corrected for its size, with r²SCAN's changes of energy in a larger supercell of 234 atoms", "program": "Our DFT code, after the semilocal runs in VASP 6.6.1, with our own scripts for the search, the relaxations and the size correction", "known_error": "As it's run here, against 18 measured levels of s and p elements on a site (13 in Si or Ge), this method was 0.08 eV off on average, or 9% of the gap (36% at worst), and mostly too high, where guessing mid-gap is 32% off. That passed our mark. The tests of the method as it's run here weren't blind: the calculation, and our rules for which values count, were refined after results on those cases had been seen, though nothing was fitted to them. It usually binds a localised hole less deeply than the study in r²SCAN does."}, "values": {"host_band_gap_eV": 3.78, "stable_charges": [0, -1, -2], "further_charges_may_be_stable": true, "transition_levels": [{"charges": "0/-1", "above_valence_band_eV": 0.34, "below_conduction_band_eV": 3.44}, {"charges": "-1/-2", "above_valence_band_eV": 1.02, "below_conduction_band_eV": 2.75}], "capture_of_a_carrier": {"charge_before": -1, "captures": "electron", "zero_phonon_line_eV": 2.75, "relaxation_energy_eV": 0.69, "mean_phonon_energy_meV": 80, "huang_rhys_factor": 8.6, "classical_barrier_to_nonradiative_capture_eV": 1.54, "emission_peak_if_radiative_eV": 2.06, "emission_width_at_300_K_eV": 0.58}}}, "DD-RSH-CAM": {"method": {"name": "DD-RSH-CAM supercell at one k-point, with the atoms relaxed from where r²SCAN left them after a search in PBEsol, and from the structures that were supplied afterwards, and corrected for its size, with r²SCAN's changes of energy in a larger supercell of 234 atoms", "program": "Our DFT code, after the semilocal runs in VASP 6.6.1, with our own scripts for the search, the relaxations and the size correction", "known_error": "As it's run here, against 16 measured levels of s and p elements on a site (13 in Si or Ge), this method was 0.10 eV off on average, or 10% of the gap (42% at worst), and mostly too high, where guessing mid-gap is 31% off. That passed our mark. It gave no value for 2 more. The tests of the method as it's run here weren't blind: the calculation, and our rules for which values count, were refined after results on those cases had been seen, though nothing was fitted to them. Localised holes have come out over 1 eV too deep, which for Li in MgO is over 150% of the measured depth."}, "values": {"host_band_gap_eV": 5.19, "stable_charges": [0, -2], "further_charges_may_be_stable": true, "transition_levels": [{"charges": "0/-2", "above_valence_band_eV": 1.9, "below_conduction_band_eV": 3.3}]}}}, "agreement": "The functionals r²SCAN, HSE06 and DD-RSH-CAM agree that this defect can turn negative (an acceptor level), but not on its charges: in r²SCAN and HSE06 it is stable at a charge of 0, −1 and −2; in DD-RSH-CAM at 0 and −2. A level counts here however deep it is, and needn't dope the crystal. Further charges may be stable in each. The one level that can be compared is (−1/−2): r²SCAN and HSE06 put it 49% and 27% of the way up their gaps, and differ by 22% of the gap. Levels that aren't settled in r²SCAN are left out of this comparison, and may differ more. These results aren't independent: they share the structures that were supplied, the hybrids otherwise start from r²SCAN's structures and spins, or from each other's, and try no other charge, and r²SCAN takes HSE06's band edges.", "formation_energy_from_the_elements_in_mid_gap": {"about": "The guest comes from its element at 0 K, and any atom that it replaces returns to its own, so no compound limits their chemical potentials. The Fermi level is in the middle of HSE06's gap, and each method has its own lowest charge there. The elements have r²SCAN's structures and magnetic orders in each method, but for weak moments and moves worth under 0.05 eV, and any change that r²SCAN found in a larger supercell is added in each. Unless it's noted otherwise, the r²SCAN and rev-vdW-DF2 values are VASP's, shifted by our DFT code's difference from it on single points in r²SCAN. The HSE06 value comes from the same code and supercells as its levels, with no dispersion forces. The rev-vdW-DF2 value comes from single points in VASP on r²SCAN's structures and spins, at each charge within 0.5 eV of the lowest in r²SCAN. HSE06's and rev-vdW-DF2's formation energies haven't been checked against measurements. The shift of VASP's values is 0.23 eV downwards.", "r²SCAN": {"program": "VASP, shifted towards our DFT code", "charge": -2, "energy_eV": 3.51}, "HSE06": {"program": "our DFT code", "charge": -2, "energy_eV": 3.47, "by_charge_with_fermi_level_at_valence_band_top_eV": {"0": 5.88, "−1": 6.22, "−2": 7.25}}, "rev-vdW-DF2": {"program": "VASP, shifted towards our DFT code", "charge": -2, "energy_eV": 3.75}, "agreement": {"on_the_sign": "they agree", "spread_eV": 0.28, "spread_as_percent_of_the_mean_size": 8}}, "explaining_quantities": {"about": "These are for the first supercell, and the charges that came out stable, except those whose energy is only an estimate. Each functional relaxes from the last one's structure, and stops once it's predicted to gain under 8 meV more (16 in r²SCAN, after its first step), so distances may be a few hundredths of an Å off its own minimum, or still the last one's. One k-point can split bonds that should be equal, by as much as 6% for a soft centre in a narrow gap, and so a splitting of that size doesn't show a real distortion. A guest's move off its site may be false too. Orbitals are Kohn–Sham ones at the supercell's one k-point, which misses the band edges, and count from that functional's own valence-band top with no correction for the cell's charge, so they aren't transition levels. The nearest atoms needn't all be bonded.", "host_band_edges_on_r²SCAN's_structure_with_the_mean_potentials_aligned": {"r²SCAN": {"valence_band_top_eV": 0.0, "conduction_band_bottom_eV": 2.48}, "HSE06": {"valence_band_top_eV": -0.94, "conduction_band_bottom_eV": 2.82}}, "host_static_permittivity_in_r²SCAN_principal_values": [10.5, 14.3, 14.3], "r²SCAN": {"moments_and_shares": "within VASP's atomic spheres", "nearest_atoms_of_the_replaced_atom_Å": {"O": [1.88, 1.88, 1.88, 1.88, 1.9, 1.9]}, "by_charge": {"-1": {"nearest_atoms_Å": {"O": [1.93, 1.93, 1.93, 1.93, 1.99, 1.99]}, "guest_off_its_site_Å": 0.0, "largest_move_of_a_host_atom_Å": 0.09, "percent_of_the_trapped_carrier_on_the_guest": 44}, "-2": {"nearest_atoms_Å": {"O": [1.99, 2.0, 2.0, 2.0, 2.0, 2.0]}, "guest_off_its_site_Å": 0.0, "largest_move_of_a_host_atom_Å": 0.12, "the_cell's_moment_μB": 0, "highest_filled_orbital": {"eV": 0.56, "percent_on_the_guest": 38}, "lowest_empty_orbital": {"eV": 3.66, "percent_on_the_guest": 0}}}}, "HSE06": {"moments_and_shares": "Hirshfeld's and Voronoi's, in our DFT code", "nearest_atoms_of_the_replaced_atom_Å": {"O": [1.88, 1.88, 1.88, 1.88, 1.91, 1.91]}, "by_charge": {"0": {"nearest_atoms_Å": {"O": [1.99, 1.99, 2.0, 2.0, 2.05, 2.05]}, "guest_off_its_site_Å": 0.0, "largest_move_of_a_host_atom_Å": 0.18, "the_cell's_moment_μB": 2, "moment_on_the_guest_μB": 0.02, "highest_filled_orbital": {"eV": -0.12, "percent_on_the_guest": 17}, "lowest_empty_orbital": {"eV": 1.39, "percent_on_the_guest": 0}}, "-1": {"nearest_atoms_Å": {"O": [1.95, 1.95, 1.96, 1.96, 2.01, 2.01]}, "guest_off_its_site_Å": 0.0, "largest_move_of_a_host_atom_Å": 0.1, "the_cell's_moment_μB": 1, "moment_on_the_guest_μB": 0.21, "highest_filled_orbital": {"eV": -0.11, "percent_on_the_guest": 0}, "lowest_empty_orbital": {"eV": 0.96, "percent_on_the_guest": 22}}, "-2": {"nearest_atoms_Å": {"O": [2.01, 2.01, 2.01, 2.01, 2.01, 2.02]}, "guest_off_its_site_Å": 0.0, "largest_move_of_a_host_atom_Å": 0.14, "the_cell's_moment_μB": 0, "highest_filled_orbital": {"eV": 0.22, "percent_on_the_guest": 19}, "lowest_empty_orbital": {"eV": 4.99, "percent_on_the_guest": 0}}}}, "DD-RSH-CAM": {"moments_and_shares": "Hirshfeld's and Voronoi's, in our DFT code", "nearest_atoms_of_the_replaced_atom_Å": {"O": [1.87, 1.87, 1.87, 1.87, 1.92, 1.92]}, "by_charge": {"0": {"nearest_atoms_Å": {"O": [2.0, 2.0, 2.01, 2.01, 2.06, 2.06]}, "guest_off_its_site_Å": 0.0, "largest_move_of_a_host_atom_Å": 0.19, "the_cell's_moment_μB": 2, "moment_on_the_guest_μB": 0.02, "highest_filled_orbital": {"eV": -0.16, "percent_on_the_guest": 0}, "lowest_empty_orbital": {"eV": 3.8, "percent_on_the_guest": 1}}, "-2": {"nearest_atoms_Å": {"O": [2.02, 2.02, 2.02, 2.02, 2.04, 2.04]}, "guest_off_its_site_Å": 0.0, "largest_move_of_a_host_atom_Å": 0.15, "the_cell's_moment_μB": 0, "highest_filled_orbital": {"eV": 0.07, "percent_on_the_guest": 10}, "lowest_empty_orbital": {"eV": 6.52, "percent_on_the_guest": 0}}}}}, "structure": {"host": {"relaxed_in": "r²SCAN", "relaxed_by": "our DFT code", "cell": {"a": 4.412, "c": 2.87}, "sites": [["Ge", "2a", 0, 0, 0], ["O", "4f", 0.3061, 0.3061, 0]], "starting_structure": "a measured one from the Crystallography Open Database"}, "defect_in_r²SCAN": {"supercell_vectors_Å": [[0.0, 8.823, -5.74], [8.823, 0.0, -5.74], [-8.823, 0.0, -5.74]], "the_16_nearest_atoms_from_the_guest_by_charge_Å": {"-1": [["O", 0.87, -0.87, 1.48], ["O", -0.87, 0.87, -1.48], ["O", -0.87, 0.87, 1.48], ["O", 0.87, -0.87, -1.48], ["O", -1.41, -1.41, 0.0], ["O", 1.41, 1.41, 0.0], ["Ge", 0.0, 0.0, 2.86], ["Ge", 0.0, 0.0, -2.86], ["O", 3.06, -1.35, 0.0], ["O", 1.35, -3.06, 0.0], ["O", -3.06, 1.35, 0.0], ["O", -1.35, 3.06, 0.0], ["Ge", 2.19, -2.19, 1.44], ["Ge", -2.19, 2.19, 1.44], ["Ge", 2.19, -2.19, -1.44], ["Ge", -2.19, 2.19, -1.44]], "-2": [["O", 1.41, 1.41, 0.0], ["O", -1.41, -1.41, 0.0], ["O", -0.9, 0.9, 1.54], ["O", 0.9, -0.9, 1.54], ["O", 0.9, -0.9, -1.54], ["O", -0.9, 0.9, -1.54], ["Ge", 0.0, 0.0, 2.84], ["Ge", 0.0, 0.0, -2.84], ["O", 3.07, -1.36, 0.0], ["O", -3.07, 1.36, 0.0], ["O", -1.36, 3.07, 0.0], ["O", 1.36, -3.07, 0.0], ["Ge", -2.18, 2.18, 1.45], ["Ge", -2.18, 2.18, -1.45], ["Ge", 2.18, -2.18, 1.45], ["Ge", 2.18, -2.18, -1.45]]}}}, "notes": {"on all the methods": ["Charges from 0 to −2 were calculated, in a supercell of 96 atoms whose images lie 10.5 Å apart. There, at one mean-value k-point, away from Γ, VASP relaxed 32 defect structures with PBEsol, and then, with r²SCAN, the best at each charge that the defect held. A relaxation stops, often at its first step in the second functional, once it is predicted to gain under 4 meV more in the first or 8 meV in the second (16 after its first step), and that gain is counted. One that runs out of steps may have up to 50 meV left. The size correction (after Kumagai and Oba) uses a static permittivity of 10.5 to 14.3 by axis. Of the structures in PBEsol, 20 began from random distortions, at charges of 0, −1 and −2. Where PBEsol left other forms near the best there, the lowest few were relaxed in r²SCAN too. That stage found no clearly lower state that is counted. After all that, one more structure was supplied, since other runs of ours suggested a lower state or a further stable charge. At 0 there was one from a separate search of ours for the same defect, in r²SCAN and HSE06, whose moves of the atoms were copied from a wider supercell. That one was relaxed in r²SCAN in the first supercell and, if it was sound there, in the larger one, which decides. At 0 it gave no clearly lower state that is counted in r²SCAN.", "Only the nearest neighbours are listed, so longer bonds may be left out.", "Every value leaves out spin–orbit coupling, which in r²SCAN hardly changes the host's gap.", "The host was relaxed with its symmetry kept. On a coarser k-mesh that both codes took, VASP's gap with the supercell's PAW files differs from our DFT code's in HSE06 by −0.042 eV (−1.1%), and in DD-RSH-CAM by −0.134 eV (−2.6%). The conduction-band bottom is set by our DFT code's gap, so depths below it from VASP's cells would change by as much against VASP's own.", "DD-RSH-CAM's share of exact exchange comes from the electronic permittivity in r²SCAN, and wasn't made self-consistent. Fitted to the screening in the random-phase approximation on r²SCAN's bands, its inverse range is 1.53 Å⁻¹.", "The search can still miss a lower structure. In 91 settled defects of a random sample, twelve further random starting structures at each charge that they held lowered the least energy at some Fermi level by over 0.1 eV in 11, in r²SCAN's first supercell. The median of those falls was 0.4 eV (17% of the gap), and the largest 1.9 eV. Counting unstable charges too, 27 of 424 states fell by over 0.1 eV. This record's values include no such further random structures.", "To scale any error here, 0.1 eV is 2.7% of this crystal's gap in HSE06. The tests and other runs of ours that the methods' notes cite mostly used earlier builds of the programs."], "on r²SCAN": ["Aligned by the mean electrostatic potential, HSE06's valence-band top lies 0.94 eV below r²SCAN's, and its conduction-band bottom 0.34 eV above r²SCAN's, whose gap is 2.48 eV with the supercell's settings. Unless it is said below, a deep level stays put while those edges move, so its depth changes by that edge's shift.", "With r²SCAN, VASP also relaxed the states that are stable or nearly so in a larger supercell, of 234 atoms whose images lie 13.5 Å apart, and corrected them likewise. That changed their energies by −0.01 eV at −1, −0.04 eV at −1 with the hole trapped and −0.01 eV at −2. The results include those changes, while the structures and the relaxation that follows a capture are the first cell's. Any other charge takes the change of the nearest one that was repeated without a trapped carrier. Counting from the valence-band top, the first cell alone gave (0/−1) not settled; (−1/−2) at 1.83 eV.", "The level (0/−1) isn't given: a further hole may well be held like the one before it, but this method can't show how deeply. At the level (−1/−2) the hole is localised on a single Zn (one with 6 O neighbours). Its energy is taken from the orbital that it empties, in the distorted cell with that orbital filled, since r²SCAN would spread it out, and moves with the valence-band top from r²SCAN to HSE06. It isn't known whether the defect can turn positive.", "At a charge of −2, it has 6 O at 2.00 Å, where Ge had 6 O at 1.88 to 1.91 Å. At a charge of −1 the defect has the localised hole. 44% of its orbital is on one Zn, with 43% in all on four O nearby. The Zn's 6 bonds to O, of 2.00 Å, shorten by between 0.00 and 0.08 Å.", "The following capture's numbers are only for information, and aren't settled, since the carrier is loosely trapped, and in an earlier test in GaN such a one's emission came out 0.8 eV too low, or 23% of its gap. At a charge of −1 the defect can capture an electron from the conduction-band bottom, which frees 1.89 eV. The atoms then move, by 0.9 amu^½ Å in mass-weighted distance, and give 0.77 eV to phonons, so the emission peaks at 1.12 eV. Of that relaxation, 0.35 eV is the correction for the cell's size, mostly for the ions' polarisation beyond it. The motion and its forces are only those within the cell. By the forces that set off that motion, the phonons' mean energy is 84 meV, and so the Huang–Rhys factor is 9.1. That makes the band 0.60 eV wide at half its height in the cold, and 0.62 eV at 300 K. The two states' parabolas cross 0.41 eV up, which is the classical barrier to capture without light. Any error in HSE06's gap passes into these energies.", "These further numbers aren't settled. A state at a charge of 0 isn't counted, since this method can't put a further, loosely held hole on the same footing as the trapped first one. If it is counted, then by r²SCAN's own states, at 0, −1 and −2, without the trapped one, (0/−1) lies 0.05 eV above the valence-band top. A carrier in a wide orbital is counted from its band edge there, and moves with it from r²SCAN to HSE06. The energy of so spread a hole depends on the cell. At its one k-point, the perfect crystal's highest filled level lies 0.18 eV below the valence-band top.", "These numbers aren't settled, and are only for information. With the Fermi level at the valence-band top, the formation energy came out at 4.37 eV or less at a charge of 0. A bound isn't a run's energy, but that of the next charge with a weakly bound carrier added.", "O₂ is taken as no richer than at 1000 K and 1 bar, and all else is at 0 K. With the Fermi level less than 0.59 eV below the conduction-band bottom its energy is below zero, so it would form until it had pushed the Fermi level back.", "In GaN, two holes that spread as far over their neighbours as this one still came out about 0.2 eV too deep, or 6% of its gap, in the larger supercell. HSE06 often makes so wide a gap too narrow, by a few tenths of an eV or, in the widest, by over 2 eV, so levels may lie further from one edge or both than is given, and one just inside the true gap may be missed. The edges' error also passes into the formation energies of charged states, and of those with a shallow or localised carrier.", "The chemical potentials rest on energies at 0 K in r²SCAN, by our DFT code, of the elements, the host and any competing phases, each relaxed within its symmetry and searched for lower magnetic states in small cells. Those phases were picked from lists of known and predicted crystals by earlier calculations and learned potentials' estimates, so one may have been missed. Unmeasured cells that seem to be only the host with a little of the guest weren't counted."], "on HSE06": ["Our DFT code then relaxed the perfect cell and five of the defect's structures in HSE06, on the same lattice. The perfect cell's atoms moved by up to 0.01 Å, which gained 0.04 eV, and the defect's structures were given the same moves beforehand. The valence-band top and the gap of 3.78 eV are HSE06's by our DFT code for the crystal's own cell, whose atoms were relaxed likewise, but on a k-mesh and with its symmetry kept. That widened the gap by 0.02 eV.", "At each structure's end our DFT code searched for a lower electronic state, with the net spin free. The atoms were held in that search, so it can miss a state that is lower only once they have moved. For the states that count it found none more than 0.03 eV lower.", "Last, this hybrid relaxed the defect straight from each supplied structure. At 0 that gave the state that counts, whose gain on relaxing is from there.", "With r²SCAN, VASP also relaxed the states that are stable or nearly so in a larger supercell, of 234 atoms whose images lie 13.5 Å apart, and corrected them likewise. That changed their energies by −0.04 eV at −1 and −0.01 eV at −2. HSE06 wasn't run in that cell, and its energies at those charges are given the same changes. Any other charge takes the change of the nearest one that was repeated without a trapped carrier. Where its own hole is spread and not trapped, that state takes the change of the one without it.", "As the Fermi level rises through the gap, the defect's charge goes from 0 to −1, then −2. (0/−1) lies 0.34 eV above the valence-band top and 3.44 eV below the conduction-band bottom. (−1/−2) lies 1.02 eV above the valence-band top and 2.75 eV below the conduction-band bottom. No positive state was found to be stable in the gap.", "Counting from the valence-band top, the study from r²SCAN's energies, in HSE06's gap of 3.76 eV on r²SCAN's structure, has (0/−1) not settled; (−1/−2) at 1.86 eV. That study's energy at a charge of −1 isn't plain r²SCAN's, whose self-interaction tends to spread a carrier. The trapped hole's energy is taken from its orbital, as calculated in the same structure without that carrier.", "At a charge of −2, it has 6 O at 2.01 Å, where Ge had 6 O at 1.87 to 1.92 Å. At a charge of −1, with one unpaired electron and 84% of the atoms' spin on one Zn and four O, it has 6 O at 1.95 to 2.01 Å, where Ge had 6 O at 1.87 to 1.92 Å. At a charge of 0, with two unpaired electrons and 78% of the atoms' spin on two O, it has 6 O at 1.99 to 2.05 Å, where Ge had 6 O at 1.87 to 1.92 Å.", "The defect's own relaxation in HSE06 gained 0.07 eV at 0, 0.02 eV at −1 and 0.03 eV at −2. With self-interaction taken out, the study in r²SCAN traps a hole 1.86 eV from the valence-band top, at a charge of −1. Methods can differ by half an eV or more on such a carrier, even on one structure.", "At a charge of −1 the defect can capture an electron from the conduction-band bottom, which frees 2.75 eV. The atoms then move, by 0.9 amu^½ Å in mass-weighted distance, and give 0.69 eV to phonons, so the emission peaks at 2.06 eV. Of that relaxation, 0.33 eV is the correction for the cell's size, mostly for the ions' polarisation beyond it. The motion and its forces are only those within the cell. By the forces that set off that motion, the phonons' mean energy is 80 meV, and so the Huang–Rhys factor is 8.6. That makes the band 0.56 eV wide at half its height in the cold, and 0.58 eV at 300 K. The two states' parabolas cross 1.5 eV up, which is the classical barrier to capture without light. Any error in HSE06's gap passes into these energies. Stiff modes rule the phonons' mean energy, so the Huang–Rhys factor is a lower bound. This hybrid's light, as it's calculated here, wasn't checked against measurement.", "No run was made at a positive charge, since the search stops where PBEsol shows no level of the defect's own for more holes, so such a state isn't ruled out.", "HSE06 often makes so wide a gap too narrow, by a few tenths of an eV or, in the widest, by over 2 eV, so levels may lie further from one edge or both than is given, and one just inside the true gap may be missed.", "The search can miss holes that are trapped on separate anions, and the hybrid was given a further start for them only where its notes say so, on one choice of atoms. So a state with several holes may lie lower than any here, by some tenths of an eV or more, which would move or add levels on the valence band's side."], "on DD-RSH-CAM": ["Our DFT code then relaxed the perfect cell and five of the defect's structures in DD-RSH-CAM, on the same lattice. The perfect cell's atoms moved by up to 0.01 Å, which gained 0.12 eV, and the defect's structures were given the same moves beforehand. The valence-band top and the gap of 5.19 eV are DD-RSH-CAM's by our DFT code for the crystal's own cell, whose atoms were relaxed likewise, but on a k-mesh and with its symmetry kept. That widened the gap by 0.04 eV. DD-RSH-CAM's share of exact exchange falls from 100% at short range to 25% at long range, which is the inverse of the crystal's electronic permittivity, and is half way between at 0.3 Å.", "At each structure's end our DFT code searched for a lower electronic state, with the net spin free. The atoms were held in that search, so it can miss a state that is lower only once they have moved. For the states that count it found none more than 0.03 eV lower.", "Last, this hybrid relaxed the defect straight from each supplied structure. At 0 that gave the state that counts, whose gain on relaxing is from there.", "With r²SCAN, VASP also relaxed the states that are stable or nearly so in a larger supercell, of 234 atoms whose images lie 13.5 Å apart, and corrected them likewise. That changed their energies by −0.04 eV at −1 and −0.01 eV at −2. DD-RSH-CAM wasn't run in that cell, and its energies at those charges are given the same changes. Any other charge takes the change of the nearest one that was repeated without a trapped carrier. Where its own hole is spread and not trapped, that state takes the change of the one without it.", "As the Fermi level rises through the gap, the defect's charge goes from 0 to −2. (0/−2) lies 1.90 eV above the valence-band top and 3.30 eV below the conduction-band bottom. It takes more than one electron at once (negative U), and there the charge −1 lies 0.40 eV higher. No positive state was found to be stable in the gap.", "Counting from the valence-band top, the study from r²SCAN's energies, in HSE06's gap of 3.8 eV, has (0/−1) not settled; (−1/−2) at 1.86 eV. That puts (−1/−2) 1.89 eV below HSE06's conduction-band bottom. That study's energy at a charge of −1 isn't plain r²SCAN's, whose self-interaction tends to spread a carrier. The trapped hole's energy is taken from its orbital, as calculated in the same structure without that carrier.", "At a charge of −2, it has 6 O at 2.02 Å, where Ge had 6 O at 1.87 to 1.92 Å. At a charge of 0, with two unpaired electrons and 85% of the atoms' spin on two O, it has 6 O at 2.00 to 2.06 Å, where Ge had 6 O at 1.87 to 1.92 Å.", "The defect's own relaxation in DD-RSH-CAM gained 0.08 eV at 0, 0.04 eV at −1 and 0.06 eV at −2. With self-interaction taken out, the study in r²SCAN traps a hole 1.86 eV from the valence-band top, at a charge of −1. Methods can differ by half an eV or more on such a carrier, even on one structure.", "The following capture's numbers are only for information, and aren't settled, since one of its two states isn't counted as stable. At a charge of 0 the defect can capture an electron from the conduction-band bottom, which frees 2.89 eV. The atoms then move, by 2.8 amu^½ Å in mass-weighted distance, and give 0.92 eV to phonons, so the emission peaks at 1.97 eV. Of that relaxation, 0.38 eV is the correction for the cell's size, mostly for the ions' polarisation beyond it. The motion and its forces are only those within the cell. By the forces that set off that motion, the phonons' mean energy is 87 meV, and so the Huang–Rhys factor is 11. That makes the band 0.67 eV wide at half its height in the cold, and 0.69 eV at 300 K. The two states' parabolas cross 1.1 eV up, which is the classical barrier to capture without light. Any error in DD-RSH-CAM's gap passes into these energies. This capture is at the level (0/−1), 2.30 eV above the valence-band top and 2.89 eV below the conduction-band bottom. That isn't among the levels above, since the state at a charge of −1 misses being stable by 0.40 eV where it comes nearest. In that state, with one unpaired electron and 87% of the atoms' spin on four O and one Zn, it has 6 O at 1.96 to 2.03 Å, where Ge had 6 O at 1.87 to 1.92 Å.", "No run was made at a positive charge, since the search stops where PBEsol shows no level of the defect's own for more holes, so such a state isn't ruled out.", "In our tests on oxides of Zn, Cd or main-group metals, DD-RSH-CAM's gap was usually wider than the measured one, in nine of them by 0.7 eV on average. So this gap may be too wide, and levels may lie nearer one edge or both than is given.", "The search can miss holes that are trapped on separate anions, and the hybrid was given a further start for them only where its notes say so, on one choice of atoms. So a state with several holes may lie lower than any here, by some tenths of an eV or more, which would move or add levels on the valence band's side."]}, "run_times": ["HSE06 single point, with a search for lower states, in our DFT code, 2 runs (96 atoms): 416 to 675 s each on 8 vCPUs (AMD EPYC, Intel Xeon).", "HSE06 relaxation, with a search for lower states, in our DFT code, 6 runs (96 atoms): 281 to 11,680 s each on 8 vCPUs (AMD EPYC, Intel Xeon).", "HSE06 band edges of the host in our DFT code (6 atoms): 5 s on 16 vCPUs (AMD EPYC).", "HSE06 relaxation of the host's own cell in our DFT code (6 atoms): 18 s on 8 vCPUs (AMD EPYC).", "HSE06 band edges of the host in our DFT code (6 atoms): 11 s on 8 vCPUs (AMD EPYC).", "DD-RSH-CAM single point, with a search for lower states, in our DFT code, 2 runs (96 atoms): 775 to 1,769 s each on 8 vCPUs (AMD EPYC, Intel Xeon).", "DD-RSH-CAM relaxation, with a search for lower states, in our DFT code, 6 runs (96 atoms): 439 to 6,988 s each on 8 vCPUs (AMD EPYC, Intel Xeon).", "DD-RSH-CAM band edges of the host in our DFT code (6 atoms): 8 s on 16 vCPUs (AMD EPYC).", "DD-RSH-CAM relaxation of the host's own cell in our DFT code (6 atoms): 23 s on 8 vCPUs (AMD EPYC).", "DD-RSH-CAM band edges of the host in our DFT code (6 atoms): 26 s on 8 vCPUs (AMD EPYC).", "HSE06 single point of a reference in our DFT code, 2 runs (2 atoms): 20 to 28 s each on 8 vCPUs (AMD EPYC).", "r²SCAN single point, with a search for lower states, in our DFT code, 3 runs (96 atoms): 56 to 431 s each on 8 vCPUs (AMD EPYC, Intel Xeon).", "r²SCAN single point of a reference in our DFT code, 2 runs (2 atoms): 4 to 6 s each on 8 vCPUs (AMD EPYC)."]}